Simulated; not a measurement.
{"formula": "SrMnN2", "space_group": "P2_1/c", "property": "refractive index and optical absorption", "method": {"name": "r²SCAN by independent particles, moved to HSE06's gap, without excitons, local fields, phonons or spin–orbit coupling", "program": "dft", "known_error": "We have no test on magnets, and in our tests on 54 other crystals with direct gaps over 1.2 eV, it missed the refractive index measured below the gap by 3% on average."}, "notes": ["HSE06 can hold up moments and open a false gap in a compound that is really a metal, as many with one d electron or a mixed valence are.", "The onsets share the error of HSE06's gap. In our tests on 44 magnetic insulators of 3d metals, HSE06 missed the measured gap, mostly an edge of absorption, by 0.7 eV on average, and was usually too wide.", "Coordinates of k are in the reciprocal axes of the conventional cell.", "The remaining notes are on the crystal's structure and ground state.", "r²SCAN can choose the wrong magnetic order, or give one to a crystal that really has none."], "caution": "Some of these results are doubtful; see the notes after them.", "structure": {"cell": {"a": 6.028, "b": 7.492, "c": 5.522, "beta": 112.24}, "sites": [["Sr", "4e", 0.1597, 0.081, 0.3262], ["Mn", "4e", 0.3835, 0.6407, 0.4317], ["N", "4e", 0.2875, 0.0915, 0.9218], ["N", "4e", 0.2475, 0.712, 0.0885]], "relaxed_in": "r²SCAN", "starting_structure": "a calculated one from the Materials Project"}, "values": {"refractive_index_at_long_wavelengths": 3.41, "electronic_permittivity": 11.9, "refractive_index_at_589_nm": 2.61, "refractive_index_at_589_nm_by_polarisation": {"at 4° from c": 1.79, "nearly perpendicular to the bc plane": 2.67, "along b": 3.38}, "birefringence_at_long_wavelengths": 1.265, "birefringence_at_589_nm": 1.584, "abbe_number": null, "onset_of_direct_absorption_at_1_per_μm_eV": 1.24, "onset_above_band_gap_eV": 0.17, "onset_of_direct_absorption_at_10_per_μm_eV": 1.26, "direct_absorption_at_589_nm_per_μm": 37, "efficiency_of_an_ideal_solar_cell_0.5_μm_thick_by_direct_absorption_percent": 27.3}, "ground_state": {"method": "r²SCAN", "program": "dft", "energy_above_hull_meV_per_atom": 31, "magnetic_order": "antiferromagnetic"}, "notes_on_the_results": {"notes": ["Every transition is moved up by 0.78 eV, which makes the least direct gap 1.24 eV, as in HSE06. The band gap in HSE06 is 1.08 eV, and without phonons nothing is absorbed between the two.", "The transition across r²SCAN's least direct gap, at a point near k = (0.48, 0.39, −0.4), is weak: its Kane energy 2|p|²/m is 0.18 eV, as a mean over polarisations. No transition at that point up to 3.0 eV higher has a mean Kane energy of 1 eV. But absorption is strong just above that gap, so the transition across the least direct gap doesn't describe the edge.", "Up to 8 eV, the mean ε₂, smoothed, has peaks of 13 at 1.8 eV, 7.1 at 3.2 eV and 6.1 at 7.4 eV.", "Light of 589 nm lies above the direct gap, so the index there is the real part of a complex one, which we haven't tested and which can change fast with the wavelength. The mean index doesn't rise from 656 nm to 486, where it is 3.32 and 2.69, so it has no Abbe number.", "The mean indices, the absorption, its onsets and the efficiency are from n and k averaged over the three principal polarisations, whose permittivities are the eigenvalues of the complex tensor. The electronic permittivity is the mean of those eigenvalues in the static limit, and so needn't be the mean index squared. At 589 nm the three polarisations have indices of 1.81, 2.65 and 3.38, and coefficients 4πk/λ of 74, 12 and 24 per μm. The principal polarisations aren't all linear here, so their indices differ from those of linear ones, which give the birefringence. Where the polarisations differ much, a real film or powder can be far from their mean, depending on its grains' size and orientation. Strong transitions at lower photon energies push at least one polarisation's ε₁ near or below zero there. Local fields and those transitions' lifetimes would move and weaken that resonance, so the values at this wavelength are only rough.", "Sunlight (AM1.5G) offers 44.6 mA/cm² above the band gap of 1.08 eV, of which a film 500 nm thick on a mirror, with no reflection at its front, absorbs 37.9 by direct transitions. With only the radiative loss of a perfect absorber with that gap, a film's efficiency would be 27.3%. That is as uncertain as the absorption near the edge.", "The shift exceeds the gap that it corrects, so the strength of the absorption near the edge is uncertain. Where that absorption is strong, the index is uncertain too, even at long wavelengths. In a magnet one shift for all transitions is crude, and those within an ion's own shell, which colour many such crystals, are missing.", "The remaining notes are on the crystal's structure and ground state.", "Calculated moments can open a gap as narrow as this crystal's in one that is really a metal, as r²SCAN's do in TaSe₂, though a real gap may also be wider."]}, "run_times": {"this_property": ["HSE06 single point with band energies (16 atoms, 45 k-points, bands at 12 k-points, spin-polarised): 86 s on 16 vCPUs (AMD EPYC).", "r²SCAN single point with independent-particle optics, 2 runs (16 atoms, 384 k-points, spin-polarised): 1.8 min (1 k-point for the optics, 59 empty bands) and 21 min (90 empty bands) on 16 vCPUs (AMD EPYC).", "Together these used 6.5 vCPU-hours."]}}